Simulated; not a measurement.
{"formula": "AgZn6Ga2", "space_group": "Immm", "property": "plasma frequency and Fermi velocity", "method": {"name": "r²SCAN", "program": "The DFT code and BoltzTraP2 26.3.1", "known_error": "In our tests on 28 metals, its plasma frequencies missed the measured ones by 13% in the median and were mostly too high, most of all in the magnets Fe and FeSn, at 1.7 and 2.6 times the measured."}, "notes": ["BoltzTraP2 interpolated the bands from 645 irreducible k-points. The sums over the Fermi surface are at 300 K, without spin–orbit coupling. The plasma frequency is Drude's, unscreened. All electrons are taken to have one mean free path λ, which isn't calculated. Correlations that make electrons heavier are left out."], "values": {"plasma_frequency_eV": 6.49, "rms_fermi_velocity_1e5_m_per_s": 11.5, "resistivity_times_mean_free_path_1e-16_ohm_m2": 14.0, "lowest_plasma_frequency_eV": 5.81, "highest_plasma_frequency_eV": 7.24, "resistivity_times_mean_free_path_along_best_axis_1e-16_ohm_m2": 11.4, "resistivity_times_mean_free_path_along_worst_axis_1e-16_ohm_m2": 16.4}, "structure": {"cell": {"a": 4.265, "b": 7.06, "c": 9.786}, "sites": [["Ag", "2a", 0, 0, 0], ["Zn", "4h", 0, 0.282, 0.5], ["Zn", "8l", 0, 0.3123, 0.1526], ["Ga", "4i", 0, 0, 0.2941]], "relaxed_in": "r²SCAN", "starting_structure": "a calculated one from the Alexandria database"}, "ground_state": {"method": "r²SCAN", "program": "dft", "energy_above_hull_meV_per_atom": 48, "magnetic_order": "none"}, "notes_on_the_results": {"notes": ["The plasma frequency is 7.24 eV along a, 6.33 along c and 5.81 along b, with a root mean square of 6.49. On their own k-mesh, these sums have 0.20 states per eV and atom at the Fermi level.", "The resistivity times λ is 11.4 × 10⁻¹⁶ Ω m² along a, 15.2 along c and 16.4 along b, with a harmonic mean of 14.0."]}, "run_times": {"this_property": ["r²SCAN single point with band energies (9 atoms, 288 k-points, bands at 98 k-points): 17 s on 4 vCPUs (AMD EPYC).", "r²SCAN single point with band energies, 4 runs (9 atoms, 288 k-points): from 11 s (bands at 244 k-points) to 21 s (bands at 645 k-points) on 16 vCPUs (AMD EPYC), summing to 60 s.", "BoltzTraP2, band interpolation and Boltzmann transport, 3 runs (9 atoms): from 10 s (4 bands, 98 irreducible k-points) to 13 s (5 bands, 645 irreducible k-points) on 4 vCPUs (AMD EPYC), summing to 34 s.", "Together these used 19 vCPU-minutes."]}}